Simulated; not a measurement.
{"formula": "TiSnS4", "space_group": "C2/m", "property": "relaxed structure and formation energy", "method": {"name": "r²SCAN+rVV10", "program": "dft", "known_error": "On layered crystals in our tests, it missed measured formation enthalpies by 0.08 eV per atom and volumes by 1.9% on average. Its competing phases and elements may have used any of our builds. Put on one zero, their energies agreed within 0.13 meV per atom in nine of ten, but about one magnetic run in fifty ended in another state."}, "notes": ["A learned potential took the relaxation's first steps, and DFT finished it. No distortion of lower symmetry was looked for, except any that an order of spins or orbitals brings, so the crystal may be unstable against one.", "The values with spin–orbit coupling rest on a further run, with no atom moved. All the others leave it out.", "The hull is built from a list of measured and predicted phases of these elements, in the same method. Most of those were relaxed by a learned potential and then loosely by DFT, which in a few left the potential's cell as it was.", "In our tests the cohesive energies of 22 transition metals missed by 0.4 eV per atom on average, and a compound carries its elements' errors in proportion.", "A label such as S1 counts that element's sites, in the structure's order.", "Our list of phases has no other structure of this formula, so none was compared."], "caution": "Some of these results are doubtful; see the notes after them.", "structure": {"cell": {"a": 13.171, "b": 3.535, "c": 6.238, "beta": 117.33}, "sites": [["Ti", "2a", 0, 0, 0], ["Sn", "2d", 0, 0.5, 0.5], ["S", "4i", 0.1229, 0, 0.4443], ["S", "4i", 0.3801, 0, 0.0343]], "relaxed_in": "r²SCAN+rVV10", "before_relaxation": {"source": "a calculated one from the Alexandria database", "space_group": "C2/m", "cell": {"a": 14.449, "b": 3.548, "c": 6.307, "beta": 115.28}, "sites": [["Ti", "2a", 0, 0, 0], ["Sn", "2d", 0, 0.5, 0.5], ["S", "4i", 0.111, 0, 0.4316], ["S", "4i", 0.392, 0, 0.0432]]}}, "values": {"formation_energy_eV_per_atom": -0.944, "energy_above_hull_meV_per_atom": 74, "cohesive_energy_eV_per_atom": 4.39, "band_gap_eV": 0.0, "states_at_fermi_level_per_eV_per_atom": 0.04, "unenhanced_sommerfeld_coefficient_mJ_per_K2_per_mol_of_atoms": 0.1, "density_g_per_cm3": 3.79, "volume_Å3_per_atom": 21.5, "magnetic_order": "none", "formation_energy_with_spin_orbit_eV_per_atom": -0.942, "band_gap_with_spin_orbit_eV": 0.0, "states_at_fermi_level_with_spin_orbit_per_eV_per_atom": 0.04, "dimensions_of_bonding": 2, "is_polar": false, "nearest_neighbours_Å": {"Ti–S": 2.44, "Sn–S": 2.53}, "neighbours": {"Ti": "6 S (4 at 2.44 and 2 at 2.49 Å) [TiS₆ octahedron]", "Sn": "6 S (4 at 2.53 and 2 at 2.59 Å) [SnS₆ octahedron, angles 87 to 93°]", "S1": "1 Ti at 2.49 Å and 2 Sn at 2.53 Å", "S2": "2 Ti at 2.44 Å and 1 Sn at 2.59 Å"}, "shortest_distances_of_other_pairs_Å": {"Ti–Ti": 3.53, "Sn–Sn": 3.53, "Ti–Sn": 3.59}, "lowest_mixture_of_other_formulas": [{"formula": "SnS2", "space_group": "P-3m1", "share_of_atoms": 0.5, "formation_energy_eV_per_atom": -0.521, "structure_is_from": "the Materials Project"}, {"formula": "TiS2", "space_group": "P-3m1", "share_of_atoms": 0.5, "formation_energy_eV_per_atom": -1.515, "structure_is_from": "the Materials Project"}], "energy_above_that_mixture_meV_per_atom": 74}, "notes_on_the_results": {"notes": ["The states at the Fermi level are averaged over about 0.1 eV. Its bands overlap so little that this average may be what gives it most of them, so they and the Sommerfeld coefficient are only rough.", "Through its 6 S, Ti shares edges with 2 Ti and 4 Sn. Through its 6 S, Sn shares edges with 4 Ti and 2 Sn.", "The strongest bonds, judged by their lengths, form layers, and the shortest contact between those is S–S at 3.56 Å.", "The formation energy is relative to ω-Ti (lower in r²SCAN+rVV10 than its usual form), grey Sn and orthorhombic S₈.", "No lower state came from starting with parallel spins.", "Any gap is under 0.05 eV, as the valence and conduction bands touch or nearly do. They are at most 0.04 eV apart.", "With spin–orbit coupling any gap is at most 0.03 eV.", "Its bands, in r²SCAN+rVV10, touch or overlap only slightly, and that functional can close a real gap."]}, "run_times": {"relaxation_and_ground_state": ["The learned potential PET-MAD, first guess at the structure, which DFT may not use (6 atoms): 10 s on 4 vCPUs (Intel Xeon).", "r²SCAN+rVV10 single point, 5 runs (6 atoms): from 8 s (240 k-points, light settings) to 13 s (240 k-points, spin-polarised, light settings) on 4 vCPUs (AMD EPYC), summing to 53 s.", "r²SCAN+rVV10 relaxation, 3 runs (6 atoms): from 6 s (135 k-points, 2 steps) to 13 s (768 k-points, 4 steps) on 16 vCPUs (AMD EPYC), summing to 28 s.", "r²SCAN+rVV10 single point with band energies, 2 runs (6 atoms, 384 k-points): 9 s (bands at 484 k-points) and 12 s (bands at 1,587 k-points) on 16 vCPUs (AMD EPYC).", "r²SCAN+rVV10 single point with band energies (6 atoms, 384 k-points, bands at 29 k-points): 14 s on 4 vCPUs (AMD EPYC).", "r²SCAN+rVV10 single point with density of states (6 atoms, 135 k-points, 1,080-point k-mesh for the density of states): 8 s on 16 vCPUs (AMD EPYC).", "r²SCAN+rVV10+SOC single point with density of states (6 atoms, 135 k-points, 1,080-point k-mesh for the density of states): 34 s on 16 vCPUs (AMD EPYC).", "r²SCAN+rVV10+SOC single point with band energies (6 atoms, 135 k-points, bands at 13 k-points): 6 s on 16 vCPUs (AMD EPYC).", "Together these used 31 vCPU-minutes."]}}